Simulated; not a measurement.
{"formula": "LaInGeS4", "space_group": "P2_1", "property": "point defect", "of": {"defect": "Al on Ge's site"}, "method": {"name": "r²SCAN+rVV10 supercell at one k-point, searched from several starting structures in PBEsol, corrected for its size, and set against HSE06's band edges", "program": "VASP 6.6.1, with our DFT code for the band edges and the permittivity, and pydefect 0.10.1 for the correction", "known_error": "Twenty-four acceptors' levels were 0.26 eV from measured ones on average, and mostly too deep, and localised holes were up to 0.8 eV too deep; formation energies were 0.5 eV off for Schottky and Frenkel pairs, nearly all in halides, and a like calculation of neutral oxygen vacancies was 0.8 eV off."}, "notes": ["Charges from +1 to −1 were calculated, in a supercell of 56 atoms whose images lie 11.3 Å apart. There, at one mean-value k-point, away from Γ, VASP relaxed ten defect structures with PBEsol, and then, with r²SCAN+rVV10, the best at each charge that the defect held. A relaxation stops, often at its first step in the second functional, once it is predicted to gain under 4 meV more in the first or 8 meV in the second, and that gain is counted. One that runs out of steps may have up to 50 meV left. The size correction (after Kumagai and Oba) uses a static permittivity of 15.1 to 19.4 by axis.", "The remaining notes are on the crystal's structure and ground state.", "The gap in r²SCAN+rVV10 is typically 20 to 30% too narrow, by our tests."], "caution": "Some of these results are doubtful; see the notes after them.", "structure": {"cell": {"a": 6.658, "b": 6.712, "c": 8.517, "beta": 107.42}, "sites": [["La", "2a", 0.2355, 0, 0.0554], ["In", "2a", 0.2801, 0.0933, 0.5676], ["Ge", "2a", 0.2111, 0.5316, 0.8064], ["S", "2a", 0.0244, 0.2744, 0.2364], ["S", "2a", 0.0147, 0.2599, 0.7778], ["S", "2a", 0.4046, 0.5675, 0.0688], ["S", "2a", 0.4103, 0.5181, 0.6423]], "relaxed_in": "r²SCAN+rVV10", "starting_structure": "a calculated one from the Open Quantum Materials Database"}, "values": {"host_band_gap_eV": 2.17, "stable_charges": [1, 0, -1], "transition_levels": [{"charges": "+1/0", "above_valence_band_eV": null, "below_conduction_band_eV": null}, {"charges": "0/-1", "above_valence_band_eV": 0.61, "below_conduction_band_eV": 1.56, "kind": "hole localised at the defect"}], "formation_energy_with_fermi_level_at_valence_band_top_eV": {"+1": 0.31, "0": 0.58, "-1": 1.19}, "formation_energy_with_fermi_level_in_mid_gap_eV": 0.1, "growth_for_these_energies": {"favours_the_defect": "most", "chemical_potentials_from_elements_at_0_K_eV": {"Al": -2.21, "Ge": 0.0}, "in_equilibrium_with": ["the phases into which the crystal would decompose, in its place", "elemental Ge", "solid In₂S₃ from the Materials Project", "solid InGeS₃ from our own calculations", "solid La₉InGe₃S₂₁ (structure by analogy)", "solid La₃Al₅S₁₂ from Alexandria"]}, "unpaired_electrons": {"+1": 0, "0": 1, "-1": 0}}, "ground_state": {"method": "r²SCAN+rVV10", "program": "our DFT code", "energy_above_hull_meV_per_atom": 126, "magnetic_order": "none"}, "notes_on_the_results": {"notes": ["Aligned by the mean electrostatic potential, HSE06's valence-band top lies 0.21 eV below r²SCAN+rVV10's, and its conduction-band bottom 0.23 eV above r²SCAN+rVV10's, whose gap is 1.73 eV with the supercell's settings. Unless it is said below, a deep level stays put while those edges move, so its depth changes by that edge's shift.", "The level (+1/0) isn't settled, since if the localised hole comes out too deep, it comes out too near the valence band. The crossing (+1/−1) doesn't depend on that, and lies 0.44 eV above the valence-band top. At the level (0/−1) the hole is localised on a single In (one with 5 S neighbours). Its energy is taken from the orbital that it empties, in the distorted cell with that orbital filled, since r²SCAN would spread it out, and moves with the valence-band top from r²SCAN to HSE06. In our tests holes that spread this far over their neighbours came out 0.2 to 0.3 eV too deep in a cell of the usual size.", "At a charge of −1, it has 4 S at 2.22 to 2.26 Å, where Ge had 4 S at 2.20 to 2.23 Å. At a charge of +1, it has 4 S at 2.23 to 2.30 Å, where Ge had 4 S at 2.20 to 2.23 Å, and one In atom has moved 1.2 Å off its site. At a charge of 0 the defect has the localised hole. 49% of its orbital is on one In, with 26% in all on three S nearby. The In's 5 bonds to S, of 2.88 to 3.16 Å, change by between −0.37 and +0.21 Å. The In moves 0.51 Å relative to those neighbours.", "These energies put the crystal 126 meV per atom above its competing phases of other formulas, so it is taken as level with them, which narrows the chemical potentials' range or fixes them.", "The following capture's numbers are only for information, and aren't settled, since the carrier is loosely trapped, and in GaN such a one's emission came out 0.8 eV too low. At a charge of 0 the defect can capture an electron from the conduction-band bottom, which frees 1.56 eV. The atoms then move, by 6.3 amu^½ Å in mass-weighted distance, and give 0.67 eV to phonons, so the emission peaks at 0.89 eV. Of that relaxation, 0.15 eV is the correction for the cell's size, mostly for the ions' polarisation beyond it. The motion and its forces are only those within the cell. By the forces that set off that motion, the phonons' mean energy is 25 meV, and so the Huang–Rhys factor is 27. That makes the band 0.30 eV wide at half its height in the cold, and 0.45 eV at 300 K. The two states' parabolas cross 0.30 eV up, which is the classical barrier to capture without light. Any error in HSE06's gap passes into these energies.", "Much of the conduction-band bottom lies on La, whose 4f levels r²SCAN+rVV10 misplaces, so the defect's levels are less sure than usual.", "By this method a hole also traps itself in the perfect crystal, by perhaps 0.22 eV, so no more than the rest of its depth binds it to the defect.", "These numbers aren't settled, and are only for information. Counted from the valence-band top, the runs put the level (+1/0) at 0.27 eV.", "With the Fermi level less than 0.98 eV below the conduction-band bottom its energy is below zero, so it would form until it had pushed the Fermi level back. No growth is in equilibrium with so unstable a crystal. Its own atoms' chemical potentials are on average 0.13 eV higher than those that are used, and one element's may be many times that, which would shift the formation energies, but not the levels.", "The charge 0 is stable by only 0.17 eV, which is within this method's error, so it may not be stable at all. This Al has no valence electron left to give once the defect's charge is −1, so at +1 the further holes are on the host's atoms. Only the nearest neighbours are listed, so longer bonds may be left out.", "The remaining notes are on the crystal's structure and ground state.", "The crystal's relaxation moved far from the starting structure."]}, "run_times": {"this_property": ["Our DFT code, r²SCAN single point (14 atoms, 24 k-points): 12 s on 4 vCPUs (AMD EPYC).", "Our DFT code, r²SCAN single point (14 atoms, 120 k-points): 12 s on 16 vCPUs (AMD EPYC).", "Our DFT code, r²SCAN single point with band energies, 2 runs (14 atoms, 24 k-points): 17 s (bands at 74 k-points) and 19 s (bands at 85 k-points) on 16 vCPUs (AMD EPYC).", "Our DFT code, r²SCAN single point with band energies (14 atoms, 60 k-points, bands at 4 k-points): 20 s on 4 vCPUs (AMD EPYC).", "Our DFT code, HSE06 single point with band energies (14 atoms, 24 k-points, bands at 4 k-points): 2.7 min on 16 vCPUs (AMD EPYC).", "Our DFT code, r²SCAN DFPT Γ-point phonons, permittivity and Born charges with their ground state (14 atoms, 48 k-points, further k-points of its own for the field's response): 83 s on 16 vCPUs (AMD EPYC).", "pydefect, finite-size charge corrections, 14 runs: 2 to 3 s each on 4 vCPUs (AMD EPYC), summing to 29 s.", "Its runs, timed or not, include those on the perfect crystal, and any on an element, but not those behind its hull of competing phases."]}}